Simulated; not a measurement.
{"formula": "GaPuF6", "space_group": "Fm-3m", "property": "orbital make-up of the electronic states", "method": {"name": "r²SCAN+U (U = 1 eV on Pu), with Löwdin's projections of the states", "program": "dft", "known_error": "We haven't tested it with a U on an f shell, and without a U another choice of orbitals often changes a share by 10 to 60% of itself, and typically moves a centre by 0.1 eV, or by 0.3 for an early metal's d and 0.7 for a metal's p."}, "notes": ["The DFT code projects the states on free atoms' orbitals, made orthogonal by Löwdin's method, and our own script averages over energy, so counts and shares are approximate.", "A shell's centre is the mean energy of the middle 80% of its filled states, over all its element's atoms, and its marks are the means around their 10% and 90% points. Its count includes its share of the bonds, so a formally empty shell has one too.", "What a shell has below the lowest energy that is counted, as in the 2s bands of N, O and F, is left out, so its count can be short.", "Energies are from the valence-band top, and states are counted down to −12 eV, or −17 for Ga 4s. A shell may have gaps between its marks, so its centre is a mean and needn't be a level. Weight in a distant band can pull a mark far out, and the centre too.", "The U lowers the filled states of the shell that it acts on and raises the empty ones, so these figures depend on its size.", "In reality the 5f states of Pu are much changed by spin–orbit coupling and by correlation, which are left out, so their figures are only a rough guide.", "The shares of the highest filled and the lowest empty state are means over any states that are degenerate with them. Those within 0.3 eV can differ, since a flatter band nearby can outweigh that state.", "The rest of the states lies in shells that aren't named, such as most elements' outer s, or in no orbital, as between the atoms. Most metals' empty p shells aren't projected on, so their neighbours' counts and shares take in part of that weight.", "The d shell of Pu is wide enough to take in part of the neighbours' states, so its weight in the filled states can be too high.", "The remaining notes are on the crystal's structure and ground state.", "With spin–orbit coupling a gap in r²SCAN+U is usually too narrow, so it needn't be nearer the real one than the gap without.", "r²SCAN+U can choose the wrong magnetic order, or give one to a crystal that really has none."], "caution": "The crystal's structure or ground state is in some doubt; see the notes after the results.", "values": {"filled_shells": {"Ga 4s": {"electrons_per_atom": 0.4, "centre_eV": -8.78, "lower_mark_eV": -9.0, "upper_mark_eV": -8.5}, "Ga 4p": {"electrons_per_atom": 0.5, "centre_eV": -6.86, "lower_mark_eV": -7.3, "upper_mark_eV": -5.7}, "Pu 6d": {"electrons_per_atom": 0.8, "centre_eV": -5.64, "lower_mark_eV": -7.3, "upper_mark_eV": -4.8}, "Pu 5f": {"electrons_per_atom": 5.2, "centre_eV": -0.41, "lower_mark_eV": -2.5, "upper_mark_eV": 0.0}, "F 2p": {"electrons_per_atom": 5.5, "centre_eV": -5.24, "lower_mark_eV": -7.2, "upper_mark_eV": -4.3}}, "shares_within_0.3_eV_of_the_valence_band_top_percent": {"Pu 5f": 96, "F 2p": 3, "the rest": 1}, "shares_within_0.3_eV_of_the_conduction_band_bottom_percent": {"Pu 5f": 94, "F 2p": 3, "the rest": 2}, "shares_of_the_highest_filled_state_percent": {"Pu 5f": 100}, "shares_of_the_lowest_empty_state_percent": {"Pu 5f": 93, "F 2p": 2, "Ga 4s": 2, "the rest": 3}, "other_spins_edge_below_the_valence_band_top_eV": 4.13, "other_spins_edge_above_the_conduction_band_bottom_eV": 1.08, "top_and_bottom_have_opposite_spins": false}, "structure": {"cell": {"a": 8.364}, "sites": [["Ga", "4a", 0, 0, 0], ["Pu", "4b", 0.5, 0.5, 0.5], ["F", "24e", 0.2258, 0, 0]], "relaxed_in": "r²SCAN+U (U = 1 eV on Pu)", "starting_structure": "a calculated one from the Alexandria database"}, "ground_state": {"method": "r²SCAN+U", "program": "dft", "energy_above_hull_meV_per_atom": 89, "magnetic_order": "ferromagnetic", "kind_of_order_is_decided_in_this_method": false}, "notes_on_the_results": {"notes": ["The remaining notes are on the crystal's structure and ground state.", "The ground state's moments on plutonium are the spins alone, without the orbital moments that spin–orbit coupling brings. The real moments on plutonium, and their order, may be quite different, or they may vanish.", "The magnetic order is undecided, since the lowest states are too close to rank with confidence.", "The gap depends on the order: in r²SCAN+U and on the same k-points, another state, with opposed spins and no net moment, has a gap that is 0.05 eV wider.", "An order of the f orbitals strains the crystal by up to 0.4% and shifts atoms by up to 0.01 Å, which is averaged out in the structure that is given.", "The electrons with a U may settle in several states, and this is the lowest that a search found in this cell."]}, "run_times": {"this_property": ["r²SCAN+U single point with density of states (8 atoms, 6×6×6 k-mesh, 13×13×13 k-mesh for the density of states, spin-polarised): 26 s on 16 vCPUs (Intel Xeon)."]}}